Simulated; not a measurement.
{"formula": "AgGa5S8", "space_group": "P-42m", "property": "large polarons", "method": {"name": "r²SCAN, by Fröhlich's model and Feynman's solution of it, from the band masses, the Born charges and the vibrations at Γ", "program": "dft", "known_error": "In our tests on six simple semiconductors and halides, the electrons' coupling lay within 20% of the value that follows from measurements in five (listed by Devreese, arXiv:cond-mat/0004497) and was half of it in CuCl (whose measured phonon we took from memory), and holes, edges of d or f bands and compounds of Pb, Bi or Po weren't tested."}, "notes": ["Masses are in electron masses, at the polar phonons' energy from each band edge, and α is the Fröhlich coupling. The model leaves out short-range forces, which can trap a carrier whatever its α.", "The remaining notes are on the crystal's structure and ground state.", "r²SCAN puts Cu's and Ag's filled d levels too high, so such a compound's gap is typically 0.6 to 1.1 eV too narrow, and can close."], "values": {"electron_frohlich_coupling": 0.655, "electron_polaron_binding_meV": 23, "electron_polaron_mass_m_e": 0.28, "hole_frohlich_coupling": 1.86, "hole_polaron_binding_meV": 66, "hole_polaron_mass_m_e": 2.8, "mean_longitudinal_polar_phonon_meV": 35}, "structure": {"cell": {"a": 5.202, "c": 11.288}, "sites": [["Ag", "1a", 0, 0, 0], ["Ga", "1b", 0.5, 0.5, 0.5], ["Ga", "4m", 0, 0.5, 0.2602], ["S", "4n", 0.2391, 0.2391, 0.3892], ["S", "4n", 0.2624, 0.2624, 0.854]], "relaxed_in": "r²SCAN", "starting_structure": "a calculated one, made by putting other elements into a structure from the Materials Project or the Crystallography Open Database and relaxing it with the learned potential PET-OMat"}, "ground_state": {"method": "r²SCAN", "program": "dft", "energy_above_hull_meV_per_atom": 6, "magnetic_order": "none"}, "notes_on_the_results": {"notes": ["ε∞ is 5.63 and ε₀ is 8.82, and 1/ε∞ − 1/ε₀, as a mean over directions, is 0.0640. The longitudinal polar modes that screen most lie between 17 and 49 meV.", "Electrons, at Γ: the conductivity mass is 0.25, and α uses ⟨√m⟩² = 0.25. Summed over the polar modes, α is 0.65, and with a mean phonon of 35 meV the length √(ħ/2mω) is 20.6 Å. The polaron is bound by 23.2 meV, and its mass is 0.28.", "Holes, at A: the conductivity mass is 1.5, and α uses ⟨√m⟩² = 2.2, over 2 bands. Summed over the polar modes, α is 1.86, and with a mean phonon of 35 meV the length √(ħ/2mω) is 7.1 Å. The polaron is bound by 66.1 meV, and its mass is 2.8. With the band's anisotropy, the coupling is taken to add to the polaron's mass as α = 3.07 would in a round band. The bands' mixing, which is left out, would make the polaron heavier. By direction and band, the masses run from about 0.45 to 29 or more, so one mass stands for them only roughly."]}, "run_times": {"this_property": ["r²SCAN DFPT Γ-point phonons, permittivity and Born charges with their ground state (14 atoms, 75 k-points, further k-points of its own for the field's response): 77 s on 16 vCPUs (AMD EPYC).", "r²SCAN single point with band energies, 2 runs (14 atoms, 32 k-points, bands at 49 k-points): 27 to 32 s each on 4 vCPUs (AMD EPYC).", "Together these used 24 vCPU-minutes."]}}